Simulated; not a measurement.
{"formula": "Mg2SiSe4", "space_group": "I-42m", "property": "refractive index and optical absorption", "method": {"name": "r²SCAN+rVV10 by independent particles, moved to HSE06's gap, without excitons, local fields, phonons or spin–orbit coupling", "program": "dft", "known_error": "In our tests on 54 crystals with direct gaps over 1.2 eV, it missed the refractive index measured below the gap by 3% on average, while Abbe numbers were about a quarter too high, and absorption near the edge was often only half the measured."}, "notes": ["The onsets share the error of HSE06's gap. In our tests on 150 semiconductors to which it gave 1 to 4 eV, HSE06 missed the measured gap by 0.3 eV on average, and was up to about 1 eV too narrow in ionic ones.", "The remaining notes are on the crystal's structure and ground state.", "The gap in r²SCAN+rVV10 is typically 20 to 30% too narrow, by our tests."], "caution": "The crystal's structure or ground state is in some doubt; see the notes after the results.", "values": {"refractive_index_at_long_wavelengths": 2.21, "electronic_permittivity": 4.89, "refractive_index_at_589_nm": 2.31, "refractive_index_at_589_nm_by_polarisation": {"across c": 2.33, "along c": 2.27}, "birefringence_at_long_wavelengths": 0.055, "birefringence_at_589_nm": 0.056, "abbe_number": 17, "onset_of_direct_absorption_at_1_per_μm_eV": 4.01, "onset_above_band_gap_eV": 0.24, "onset_of_direct_absorption_at_10_per_μm_eV": 4.21, "direct_absorption_at_589_nm_per_μm": 0, "efficiency_of_an_ideal_solar_cell_0.5_μm_thick_by_direct_absorption_percent": 0.0}, "structure": {"cell": {"a": 6.131, "c": 9.887}, "sites": [["Mg", "4d", 0, 0.5, 0.25], ["Si", "2a", 0, 0, 0], ["Se", "8i", 0.2298, 0.2298, 0.1111]], "relaxed_in": "r²SCAN+rVV10", "starting_structure": "a calculated one from the Alexandria database"}, "ground_state": {"method": "r²SCAN+rVV10", "program": "dft", "energy_above_hull_meV_per_atom": 53, "magnetic_order": "none"}, "notes_on_the_results": {"notes": ["Every transition is moved up by 0.41 eV, which makes the least direct gap 3.96 eV, as in HSE06. The band gap in HSE06 is 3.77 eV, and without phonons nothing is absorbed between the two.", "The transition across r²SCAN+rVV10's least direct gap, at Γ, is allowed: its Kane energy 2|p|²/m is 3.84 eV, as a mean over polarisations (0.00 across c and 12 along c).", "Some polarisation reaches 1 per μm at 3.97 eV, and at 4.13 eV all of them do, a spread of 0.16 eV. By axis, it is first reached at 4.13 eV across c and 3.97 eV along c.", "Up to 11 eV, the mean ε₂, smoothed by 0.1 eV, has peaks of 8.7 at 6.4 eV and 8.8 at 7.0 eV.", "The remaining notes are on the crystal's structure and ground state.", "The crystal lies 53 meV per atom above another structure of this formula, one from the Materials Project in space group Pnma."]}, "run_times": {"this_property": ["HSE06 single point with band energies (7 atoms, 3×3×3 k-mesh, bands at 7 k-points): 18 s on 16 vCPUs (AMD EPYC).", "r²SCAN+rVV10 single point with independent-particle optics (7 atoms, 5×5×5 k-mesh, 78 bands, k·p interpolation between the k-points): 18 s on 4 vCPUs (AMD EPYC).", "r²SCAN+rVV10 single point with independent-particle optics (7 atoms, 5×5×5 k-mesh, 1 k-point for the optics, 18 empty bands): 28 s on 4 vCPUs (AMD EPYC).", "Together these used 7.9 vCPU-minutes."]}}